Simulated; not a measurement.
{"formula": "MgPt6Sn", "space_group": "P4/mmm", "property": "relaxed structure and formation energy", "method": {"name": "r²SCAN", "program": "our DFT code", "known_error": "On alloys and other crystals with few anions or none in our tests, it missed measured formation enthalpies by 0.05 eV per atom and volumes by 1.5% on average. Its competing phases and elements may have used one too. Put on one zero, their energies agreed within 0.13 meV per atom in nine of ten, but about one magnetic run in fifty ended in another state."}, "notes": ["A learned potential took the relaxation's first steps, and DFT finished it. No distortion of lower symmetry was looked for, except any that an order of spins or orbitals brings, so the crystal may be unstable against one.", "The values with spin–orbit coupling rest on a further run, with no atom moved. All the others leave it out. In our tests on six compounds, our DFT code and VASP differed by 0.01 eV per atom on average in the coupling's effect on the formation energy.", "The hull is built from a list of measured and predicted phases of these elements, in the same method. Most of those were relaxed by a learned potential and then loosely by DFT, which in a few left the potential's cell as it was.", "In our tests the cohesive energies of 22 transition metals missed by 0.4 eV per atom on average, and a compound carries its elements' errors in proportion.", "The states at the Fermi level are averaged over about 0.1 eV.", "A label such as Pt1 counts that element's sites, in the structure's order.", "The formation energy is relative to hcp Mg, fcc Pt and grey Sn.", "Our list of phases has no other structure of this formula, so none was compared.", "r²SCAN puts grey tin, the reference for Sn, about 0.1 eV per atom too far below white tin, the metal (against the real difference in Mehl et al., arXiv:2010.07168). So a metal's formation energy can be about 0.1 eV too high for each Sn atom, as our fit to measured intermetallics also finds, with a wide scatter. That changes its energy above the hull only where elemental Sn is a competing phase."], "structure": {"cell": {"a": 3.974, "c": 7.96}, "sites": [["Mg", "1a", 0, 0, 0], ["Pt", "1c", 0.5, 0.5, 0], ["Pt", "1d", 0.5, 0.5, 0.5], ["Pt", "4i", 0, 0.5, 0.2436], ["Sn", "1b", 0, 0, 0.5]], "relaxed_in": "r²SCAN", "before_relaxation": {"source": "a calculated one from the Open Quantum Materials Database", "space_group": "P4/mmm", "cell": {"a": 4.004, "c": 8.036}, "sites": [["Mg", "1a", 0, 0, 0], ["Pt", "1c", 0.5, 0.5, 0], ["Pt", "1d", 0.5, 0.5, 0.5], ["Pt", "4i", 0, 0.5, 0.2432], ["Sn", "1b", 0, 0, 0.5]]}}, "values": {"formation_energy_eV_per_atom": -0.516, "energy_above_hull_meV_per_atom": 0, "cohesive_energy_eV_per_atom": 5.4, "band_gap_eV": 0.0, "states_at_fermi_level_per_eV_per_atom": 0.74, "unenhanced_sommerfeld_coefficient_mJ_per_K2_per_mol_of_atoms": 1.75, "density_g_per_cm3": 17.35, "volume_Å3_per_atom": 15.71, "magnetic_order": "none", "formation_energy_with_spin_orbit_eV_per_atom": -0.481, "band_gap_with_spin_orbit_eV": 0.0, "states_at_fermi_level_with_spin_orbit_per_eV_per_atom": 0.75, "dimensions_of_bonding": 3, "is_polar": false, "nearest_neighbours_Å": {"Mg–Pt": 2.78, "Pt–Pt": 2.78, "Pt–Sn": 2.81}, "neighbours": {"Mg": "12 Pt (8 at 2.78 and 4 at 2.81 Å) [cuboctahedron]", "Pt1": "8 Pt at 2.78 Å and 4 Mg at 2.81 Å [cuboctahedron]", "Pt2": "4 Sn at 2.81 Å and 8 Pt at 2.85 Å [cuboctahedron]", "Pt3": "2 Mg at 2.78 Å, 8 Pt (2 at 2.78, 4 at 2.81 and 2 at 2.85 Å) and 2 Sn at 2.85 Å [cuboctahedron]", "Sn": "12 Pt (4 at 2.81 and 8 at 2.85 Å) [cuboctahedron]"}, "shortest_distances_of_other_pairs_Å": {"Mg–Mg": 3.97, "Sn–Sn": 3.97, "Mg–Sn": 3.98}, "lowest_mixture_of_other_formulas": [{"formula": "MgPt9Sn2", "space_group": "P4/mmm", "share_of_atoms": 0.643, "formation_energy_eV_per_atom": -0.477, "structure_is_from": "Alexandria"}, {"formula": "Mg4Pt15Sn", "space_group": "P4/mmm", "share_of_atoms": 0.357, "formation_energy_eV_per_atom": -0.58, "structure_is_by_analogy": true}], "energy_above_that_mixture_meV_per_atom": -2}, "notes_on_the_results": {"notes": ["The relaxed crystal is itself among the listed phases, one from OQMD.", "No lower state came from starting with parallel or opposed spins."]}, "run_times": {"relaxation_and_ground_state": ["The learned potential PET-MAD, first guess at the structure, which DFT may not use (8 atoms): 13 s on 4 vCPUs (Intel Xeon).", "Our DFT code, r²SCAN single point, 11 runs (8 atoms): from 8 s (392 k-points, light settings) to 30 s (294 k-points, spin-polarised, light settings) on 4 vCPUs (AMD EPYC), summing to 2.7 min.", "Our DFT code, r²SCAN single point (16 atoms, 196 k-points, spin-polarised, light settings): 13 s on 16 vCPUs (AMD EPYC).", "Our DFT code, r²SCAN relaxation (8 atoms, 294 k-points, 4 steps): 14 s on 4 vCPUs (AMD EPYC).", "Our DFT code, r²SCAN relaxation (8 atoms, 810 k-points, 4 steps): 9 s on 16 vCPUs (Intel Xeon).", "Our DFT code, r²SCAN single point with band energies (8 atoms, 384 k-points, bands at 178 k-points): 20 s on 4 vCPUs (AMD EPYC).", "Our DFT code, r²SCAN single point with density of states (8 atoms, 144 k-points, 1,152-point k-mesh for the density of states): 20 s on 4 vCPUs (AMD EPYC).", "Our DFT code, r²SCAN+SOC single point with density of states (8 atoms, 144 k-points, 1,152-point k-mesh for the density of states): 15 s on 16 vCPUs (AMD EPYC).", "Together these used 25 vCPU-minutes."]}}